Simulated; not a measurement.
{"formula": "Ra5CmO6", "space_group": "C2/m", "property": "relaxed structure and formation energy", "method": {"name": "r²SCAN", "program": "dft", "known_error": "On compounds of Pa to Cm in our tests, with or without rVV10, it missed over 50 measured formation enthalpies by 0.07 to 0.08 eV per atom and 147 volumes by 2.2% on average."}, "notes": ["DFT took every step of the relaxation. No distortion of lower symmetry was looked for, except any that an order of spins or orbitals brings, so the crystal may be unstable against one.", "The values with spin–orbit coupling rest on a further run, with no atom moved and the spins started along c. All the others leave it out. With Pa to Cm we haven't tested the coupling's effect on the formation energy against measurement, and it can differ much between functionals and between programs.", "The hull is built from a list of measured and predicted phases of these elements, in the same method. Most of those were relaxed by a learned potential and then loosely by DFT, which in a few left the potential's cell as it was.", "In our tests the cohesive energies of Th to Cm missed by up to 1 eV per atom.", "The density takes Cm's mass number as 247.", "The states at the Fermi level are averaged over about 0.1 eV.", "A label such as Ra1 counts that element's sites, in the structure's order.", "The formation energy is relative to bcc Ra, antiferromagnetic distorted double hcp Cm and O₂ molecules.", "Our list of phases has no other structure of this formula, so none was compared.", "Nearly all the compounds of Cm and Ra from which the hull is built are copies of like elements' compounds, so a missing competing phase is likelier than usual.", "Radium and curium have no stable isotopes, so this crystal is radioactive.", "Without a U, r²SCAN can turn an insulating oxide or halide with moments into a metal.", "r²SCAN can choose the wrong magnetic order in a metal."], "caution": "Some of these results are doubtful; see the notes after them.", "values": {"formation_energy_eV_per_atom": -2.585, "energy_above_hull_meV_per_atom": 48, "cohesive_energy_eV_per_atom": 4.93, "band_gap_eV": 0.0, "states_at_fermi_level_per_eV_per_atom": 0.19, "unenhanced_sommerfeld_coefficient_mJ_per_K2_per_mol_of_atoms": 0.46, "density_g_per_cm3": 9.38, "volume_Å3_per_atom": 21.74, "magnetic_order": "antiferromagnetic", "kind_of_order_is_decided_in_this_method": false, "net_moment_μB_per_formula_unit": 0.0, "formation_energy_with_spin_orbit_eV_per_atom": -2.584, "band_gap_with_spin_orbit_eV": 0.0, "states_at_fermi_level_with_spin_orbit_per_eV_per_atom": 0.19, "dimensions_of_bonding": 3, "is_polar": false, "nearest_neighbours_Å": {"Cm–O": 2.42, "Ra–O": 2.75}, "neighbours": {"Ra1": "6 O (4 at 2.80 and 2 at 3.10 Å) [RaO₆ octahedron, uneven bonds, angles 75 to 105°]", "Ra2": "6 O (2 at 2.75, 2 at 2.79 and 2 at 3.19 Å) [RaO₆ octahedron, uneven bonds, angles 76 to 97°]", "Ra3": "6 O (2 at 2.82, 2 at 2.84 and 2 at 2.87 Å) [RaO₆ octahedron, angles 75 to 98°]", "Cm": "6 O (4 at 2.42 and 2 at 2.46 Å) [CmO₆ octahedron]", "O1": "1 Cm at 2.46 Å and 5 Ra (2 at 2.75, 2 at 2.87 and 1 at 3.10 Å)", "O2": "1 Cm at 2.42 Å and 5 Ra (4 at 2.79 to 2.84 and 1 at 3.19 Å)"}, "shortest_distances_of_other_pairs_Å": {"Ra–Ra": 3.91, "Ra–Cm": 3.92}, "lowest_mixture_of_other_formulas": [{"formula": "RaO", "space_group": "Fm-3m", "share_of_atoms": 0.667, "formation_energy_eV_per_atom": -2.527, "structure_is_by_analogy": true}, {"formula": "RaCm2O4", "space_group": "Pnma", "share_of_atoms": 0.292, "formation_energy_eV_per_atom": -3.251, "structure_is_by_analogy": true}, {"formula": "Ra", "share_of_atoms": 0.042}], "energy_above_that_mixture_meV_per_atom": 48}, "structure": {"cell": {"a": 6.837, "b": 11.904, "c": 6.792, "beta": 109.27}, "sites": [["Ra", "2a", 0, 0, 0], ["Ra", "4g", 0, 0.3356, 0], ["Ra", "4h", 0, 0.1677, 0.5], ["Cm", "2d", 0, 0.5, 0.5], ["O", "4i", 0.2869, 0, 0.7298], ["O", "8j", 0.2176, 0.3568, 0.7193]], "relaxed_in": "r²SCAN", "before_relaxation": {"source": "a guess, made by putting other elements into another crystal's structure, with its cell estimated from like compounds, by learned potentials and a fit to DFT's volumes", "space_group": "C2/m", "cell": {"a": 6.917, "b": 12.037, "c": 6.886, "beta": 109.21}, "sites": [["Ra", "2a", 0, 0, 0], ["Ra", "4g", 0, 0.3344, 0], ["Ra", "4h", 0, 0.1672, 0.5], ["Cm", "2d", 0, 0.5, 0.5], ["O", "4i", 0.2786, 0, 0.7329], ["O", "8j", 0.2252, 0.351, 0.7271]]}}, "notes_on_the_results": {"notes": ["Through their 6 O, Ra1 and Ra2 each share edges with 10 Ra and 2 Cm, and corners with 4 Ra (Ra–O–Ra 165 to 167°) and 2 Cm. Through its 6 O, Ra3 shares edges with 9 Ra and 3 Cm, and corners with 6 Ra (Ra–O–Ra 165 to 167°). Through its 6 O, Cm shares edges with 12 Ra, and corners with 6 Ra.", "The relaxed crystal is itself among the listed phases, one built by analogy with a form of Ba₅NdO₆.", "The magnetic order is undecided, since the lowest states are too close to rank with confidence.", "Its Fermi level lies about 0.7 eV above a gap of about 1.9 eV, with 2 electrons between them for every 24 atoms."]}, "run_times": {"relaxation_and_ground_state": ["r²SCAN single point, 3 runs (12 atoms, spin-polarised): from 72 s (80 k-points, light settings) to 79 s (36 k-points) on 4 vCPUs (Intel Xeon), summing to 3.8 min.", "r²SCAN single point, 9 runs (spin-polarised): from 10 s (24 atoms, 40 k-points, light settings) to 2.1 min (12 atoms, 450 k-points) on 16 vCPUs, summing to 7.6 min.", "r²SCAN relaxation (12 atoms, 160 k-points, spin-polarised, 8 steps): 92 s on 16 vCPUs (AMD EPYC).", "r²SCAN single point with band energies (24 atoms, 225 k-points, bands at 151 k-points, spin-polarised): 4.2 min on 16 vCPUs (Intel Xeon).", "r²SCAN single point with density of states (24 atoms, 45 k-points, 360-point k-mesh for the density of states, spin-polarised): 2.1 min on 16 vCPUs (Intel Xeon).", "r²SCAN+SOC single point with density of states (24 atoms, 45 k-points, 360-point k-mesh for the density of states): 33 min on 16 vCPUs (Intel Xeon).", "Together these used 13 vCPU-hours."]}}